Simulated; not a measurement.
{"formula": "YPtCuGe2", "space_group": "I-4m2", "property": "electric field gradients and quadrupole couplings", "method": {"name": "r²SCAN", "program": "dft", "known_error": "These runs use's own PAW data, which differ from the ground state's."}, "notes": ["The gradients are for atoms at rest. Vzz is the tensor's principal value of largest size. A coupling is the size of eQVzz/h, for the isotope's tabulated quadrupole moment Q (Stone, IAEA, INDC(NDS)-0833, 2021).", "Spin–orbit coupling is left out, which can move the gradients at and beside Pt. In our tests it moved some heavy elements' by next to nothing, and Bi's in Bi₂Se₃ by over half.", "We haven't compared a gradient at Pt with measurement, so the known error doesn't cover it."], "caution": "Some of these results are doubtful; see the notes after them.", "values": {"sites": {"Y": {"Vzz_1e21_V_per_m2": -0.32, "asymmetry": 0.0}, "Pt": {"Vzz_1e21_V_per_m2": -3.66, "asymmetry": 0.0, "Vzz_axis": "along c"}, "Cu": {"Vzz_1e21_V_per_m2": 0.76, "asymmetry": 0.0, "isotope": "63Cu", "quadrupole_coupling_size_MHz": 4.02, "highest_NQR_line_MHz": 2.01}, "Ge": {"Vzz_1e21_V_per_m2": 4.04, "asymmetry": 0.3, "isotope": "73Ge", "quadrupole_coupling_size_MHz": 19.1, "highest_NQR_line_MHz": 3.17}}}, "structure": {"cell": {"a": 4.125, "c": 10.308}, "sites": [["Y", "2a", 0, 0, 0], ["Pt", "2c", 0, 0.5, 0.25], ["Cu", "2d", 0, 0.5, 0.75], ["Ge", "4e", 0, 0, 0.3819]], "relaxed_in": "r²SCAN", "starting_structure": "a calculated one from the Alexandria database"}, "ground_state": {"method": "r²SCAN", "program": "dft", "energy_above_hull_meV_per_atom": 18, "magnetic_order": "none"}, "notes_on_the_results": {"notes": ["By Löwdin's projections in the DFT code, Pt's d orbitals hold 9.06 electrons, and dxy + dx²−y² − (dxz + dyz)/2 − dz² is +0.06, with z along the axis of Vzz. These counts move charge from anions to cations, so they compare only between sites with like neighbours, and to about 0.03 electron. A positive imbalance makes Vzz more positive, but uneven p orbitals, which aren't counted, often outweigh it.", "The gradient at Pt is what is left of large parts that cancel.", "At Y, Cu and Ge, a coarser mesh of k-points may change the gradient by up to a quarter, or by 0.04 × 10²¹ V/m² where it is small."]}, "run_times": {"this_property": ["r²SCAN single point with electric field gradients (5 atoms, 4,608 k-points): 2.7 min on 4 vCPUs (Intel Xeon).", "r²SCAN single point with electric field gradients on a coarser k-mesh as a check (5 atoms, 2,048 k-points): 29 s on 4 vCPUs (Intel Xeon).", "r²SCAN single point (5 atoms, 972 k-points): 18 s on 4 vCPUs (AMD EPYC).", "Together these used 14 vCPU-minutes."]}}